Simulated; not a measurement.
{"formula": "Si0.969Ti0.031C", "space_group": "F-43m", "property": "random alloy", "of": {"alloy": "Si1-xTixC", "x": 0.031}, "method": {"name": "r²SCAN on a special quasirandom cell of 130 atoms, at 0 K and without the entropy of mixing; the gap is HSE06's without spin–orbit coupling, self-consistent on one k-point, plus what a dense mesh adds in the end members, and with degenerate band edges averaged", "program": "The DFT code, and icet 4.0 for the arrangement", "known_error": "In our tests on 14 alloys of tetrahedral semiconductors, the gap (with spin–orbit coupling, where that was calculated) was on average 0.2 eV narrower than the measured one (mostly at low temperature)."}, "notes": ["Among measured and predicted phases the hull is of SiC (P6_3mc) and TiC (Fm-3m), and lies 20 meV per atom below the end members in this structure, from which the mixing energy is taken.", "In our tests two codes' mixing energies differed by up to 1.3 meV per atom, which here would be 0.09 eV in the interaction parameter.", "The cell holds only 2 Ti atoms, so it is a rough stand-in for a random alloy, above all for the bowing.", "The distances are means over each shared site's 4 nearest atoms.", "Our list of phases has no other structure of this formula, so none was compared."], "structure": {"cell": {"a": 4.368}, "sites": [[{"Si": 0.969, "Ti": 0.031}, "4a", 0, 0, 0], ["C", "4c", 0.25, 0.25, 0.25]], "relaxed_in": "r²SCAN", "starting_structure": "one between the relaxed SiC and TiC, both begun in the structure of SiC, which is a measured one from the Crystallography Open Database"}, "values": {"band_gap_eV": 2.31, "band_gap_with_spin_orbit_eV": 2.31, "gap_type": "indirect", "valence_top_at": "Γ", "conduction_bottom_at": "X", "bowing_at_this_x_eV": -1.52, "end_members_gaps_in_this_structure_eV": {"SiC": 2.23, "TiC": 1.13}, "mixing_energy_meV_per_atom": 15.6, "interaction_parameter_eV_per_shared_site": 1.047, "formation_energy_eV_per_atom": -0.284, "density_g_per_cm3": 3.24, "volume_Å3_per_atom": 10.42, "volume_above_vegards_law_percent": 0.0, "mean_nearest_neighbour_distances_Å": {"Si–C": 1.89, "Ti–C": 2.01}}, "ground_state": {"method": "r²SCAN", "program": "dft", "energy_above_hull_meV_per_atom": 36}, "notes_on_the_results": {"notes": ["The bowing is of the gap from Γ to X, which is 2.23 eV in SiC and 3.54 in TiC.", "The structure is the supercell's average, in SiC's symmetry, and the atoms lie up to 0.12 Å from its sites. A learned potential took the relaxation's first steps, and DFT finished it.", "The formation energy is relative to diamond Si, ω-Ti (lower in r²SCAN than its usual form) and graphite."]}, "run_times": {"this_property": ["r²SCAN single point, 7 runs (2 atoms): from 5 s (7×7×7 k-mesh, spin-polarised) to 9 s (432 k-points, spin-polarised) on 4 vCPUs, summing to 43 s.", "r²SCAN relaxation, 4 runs (2 atoms): from 4 s (7×7×7 k-mesh, 4 steps) to 6 s (7×7×7 k-mesh, 2 steps) on 4 vCPUs, summing to 19 s.", "r²SCAN relaxation (130 atoms, 2×2×2 k-mesh, 4 steps): 62 s on 16 vCPUs (AMD EPYC).", "r²SCAN single point with band energies, 8 runs (2 atoms): from 3 s (432 k-points, bands at 4 k-points) to 6 s (432 k-points, bands at 23 k-points) on 4 vCPUs, summing to 35 s.", "r²SCAN single point with band energies (130 atoms, 1 k-point, bands at 16 k-points): 55 s on 16 vCPUs (AMD EPYC).", "The learned potential PET-MAD, first guess at the structure, which DFT may not use (2 atoms): 12 s on 4 vCPUs (Intel Xeon).", "The learned potential PET-MAD, relaxations of the shaken end members, with the choice of their supercell (130 atoms): 83 s on 4 vCPUs (AMD EPYC).", "HSE06 single point with band energies, 4 runs (2 atoms, bands at 4 k-points): from 7 s (432 k-points) to 10 s (8×8×8 k-mesh) on 16 vCPUs (AMD EPYC), summing to 33 s.", "icet and the learned potential PET-MAD, search for a special quasirandom structure, and its relaxation to start DFT from (130 atoms): 43 s on 4 vCPUs (AMD EPYC).", "r²SCAN+SOC single point with band energies, 2 runs (2 atoms, 65 k-points, bands at 4 k-points): 5 s each on 4 vCPUs (AMD EPYC).", "HSE06 single point with unfolded bands (130 atoms, 1 k-point, bands at 3 k-points): 10 min on 16 vCPUs (AMD EPYC).", "Together these used 3.6 vCPU-hours.", "Its runs, timed or not, include those on its pure end members."]}}